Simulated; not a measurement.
{"formula": "KLiWO4·H2O", "space_group": "Pbca", "property": "spin–orbit splittings at the band edges", "method": {"name": "r²SCAN with spin–orbit coupling", "program": "dft", "known_error": "In our tests on 11 semiconductors with no atom heavier than tellurium, r²SCAN's split-off energies were typically 5% under the measured ones (in Carrier and Wei, arXiv:cond-mat/0403409), while its gaps are usually too narrow, and its spin splittings have had only one test against measurement (Sakano et al., arXiv:1205.3005)."}, "notes": ["The bands, and so the gap, were made self-consistent with spin–orbit coupling, with no atom moved.", "The crystal has an inversion, which with time reversal keeps every level twofold, so no band's spins are split.", "Coordinates of k are in the reciprocal axes of the conventional cell.", "The remaining notes are on the crystal's structure and ground state.", "In a wide-gap oxide of Ti, V, Nb, Ta, Mo or W, the gap in r²SCAN is typically 0 to 15% below the measured edge of absorption, by our tests."], "values": {"r²SCAN_gap_without_the_coupling_eV": 5.74, "r²SCAN_gap_with_the_coupling_eV": 5.7, "valence_top_at": "Γ", "conduction_bottom_at": "near k = (0.42, 0, 0)", "valence_spin_splitting_meV": 0, "valence_spin_splitting_coefficient_α_eV_Å": 0, "conduction_spin_splitting_meV": 0, "conduction_spin_splitting_coefficient_α_eV_Å": 0}, "structure": {"cell": {"a": 7.691, "b": 12.837, "c": 10.628}, "sites": [["K", "8c", 0.1883, 0.1332, 0.197], ["Li", "8c", 0.0132, 0.1768, 0.9317], ["W", "8c", 0.0631, 0.6235, 0.87], ["O", "8c", 0.0334, 0.0031, 0.6669], ["O", "8c", 0.0666, 0.1945, 0.5191], ["O", "8c", 0.0809, 0.7012, 0.7316], ["O", "8c", 0.1384, 0.6056, 0.4462], ["O", "8c", 0.2251, 0.1007, 0.934], ["H", "8c", 0.1597, 0.5302, 0.4431], ["H", "8c", 0.2514, 0.6357, 0.4723]], "relaxed_in": "r²SCAN", "starting_structure": "a measured one from the Crystallography Open Database"}, "ground_state": {"method": "r²SCAN", "program": "dft", "energy_above_hull_meV_per_atom": 0, "magnetic_order": "none"}, "notes_on_the_results": {"notes": ["Without the coupling, neither edge is a threefold level that lies clear of the other bands, so no split-off energy is given."]}, "run_times": {"this_property": ["r²SCAN+SOC single point with band energies (80 atoms, 12 k-points, with a search for the band edges over many further k-points): 66 s on 16 vCPUs (AMD EPYC)."]}}